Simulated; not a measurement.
{"formula": "CrOSe", "space_group": "C2/m", "property": "effective masses", "method": {"name": "r²SCAN without spin–orbit coupling or phonons, as the bare bands' conductivity masses, averaged over each edge's carriers at 300 K", "program": "The DFT code and BoltzTraP2 26.3.1", "known_error": "We have no test on magnets, whose masses depend strongly on the functional."}, "notes": ["A carrier's mass is the harmonic mean over directions.", "The distance to the next band is the least at one k-point, among the states within 0.1 eV of the edge.", "The moments are held in their order, which a real crystal may have lost at 300 K. Another order, even of nearly the same energy, can halve or double a heavy mass.", "Coordinates of k are in the reciprocal axes of the conventional cell.", "The remaining notes are on the crystal's structure and ground state.", "r²SCAN can choose the wrong magnetic order, or give one to a crystal that really has none."], "caution": "The crystal's structure or ground state is in some doubt; see the notes after the results.", "structure": {"cell": {"a": 14.544, "b": 3.382, "c": 3.894, "beta": 102.95}, "sites": [["Cr", "4i", 0.1925, 0, 0.1993], ["O", "4i", 0.2216, 0, 0.7265], ["Se", "4i", 0.431, 0, 0.7735]], "relaxed_in": "r²SCAN", "starting_structure": "a calculated one from the Alexandria database"}, "values": {"electron_mass_mₑ": 1.6, "electron_masses_by_direction_mₑ": {"along b": 1.0, "at 19° from the normal to the bc plane": 1.2, "at 19° from c": 9.6}, "electron_density_of_states_mass_mₑ": 3.5, "effective_density_of_conduction_states_at_300_K_per_cm3": 1.7e+20, "conduction_bottom_at": "near k = (1, 0.35, −0.5)", "distance_to_the_next_conduction_band_of_its_spin_eV": 0.84, "hole_mass_mₑ": 0.78, "hole_masses_by_direction_mₑ": {"along b": 0.4, "at 9° from the normal to the bc plane": 0.79, "at 9° from c": 14}, "hole_density_of_states_mass_mₑ": 1.6, "effective_density_of_valence_states_at_300_K_per_cm3": 4.9e+19, "valence_top_at": "zone-boundary point k = (1, 0, 0)", "distance_to_the_next_valence_band_of_its_spin_eV": 0.29}, "ground_state": {"method": "r²SCAN", "program": "dft", "energy_above_hull_meV_per_atom": 190, "magnetic_order": "antiferromagnetic"}, "notes_on_the_results": {"notes": ["The remaining notes are on the crystal's structure and ground state.", "Without a U, the gap in r²SCAN of a compound with moments on an open d shell can be several times too narrow."]}, "run_times": {"this_property": ["r²SCAN single point with band energies, 5 runs (6 atoms, 392 k-points, spin-polarised): from 16 s (bands at 262 k-points) to 24 s (bands at 303 k-points) on 16 vCPUs (AMD EPYC), summing to 97 s.", "r²SCAN single point with band energies (6 atoms, 392 k-points, bands at 1 k-point, spin-polarised): 23 s on 4 vCPUs (AMD EPYC).", "BoltzTraP2, band interpolation and Boltzmann transport (6 atoms, 8 bands, 689 irreducible k-points): 13 s on 4 vCPUs (AMD EPYC).", "Together these used 28 vCPU-minutes."]}}